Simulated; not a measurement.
{"formula": "CdSb", "space_group": "Pbca", "property": "relaxed structure and ground state", "method": {"name": "PBEsol", "program": "VASP 6.6.1", "in_general": "The crystal is relaxed with density functional theory in VASP, a plane-wave PAW code, using PBEsol, a GGA functional, with spin. DFT starts from a learned potential's guess (PET-MAD or PET-OMat) where that lies near the starting structure, and from the starting structure too where the guess goes far. A few collinear magnetic orders are tried wherever a moment survives, and the relaxation keeps the starting symmetry unless such an order lowers it. All this is at 0 K, for perfectly ordered crystals, without zero-point energy, spin–orbit coupling, a Hubbard U or long-range dispersion forces. VASP gives the energies, forces and stresses, and our own optimiser moves the atoms and the cell, with the stress corrected for the finite cutoff."}, "values": {"volume_Å3_per_atom": 28.37, "density_g_per_cm3": 6.85, "formation_energy_eV_per_atom": -0.013, "band_gap_eV": 0.0, "magnetic_order": "none"}, "structure": {"cell": {"a": 6.44, "b": 8.247, "c": 8.547}, "sites": [["Cd", "8c", 0.0458, 0.1202, 0.1326], ["Sb", "8c", 0.1401, 0.5743, 0.8951]], "relaxed_in": "PBEsol", "starting_structure": "a measured one from the Crystallography Open Database", "before_relaxation": {"space_group": "Pbca", "cell": {"a": 6.471, "b": 8.253, "c": 8.526}, "sites": [["Cd", "8c", 0.044, 0.119, 0.128], ["Sb", "8c", 0.136, 0.572, 0.892]]}}, "measured": ["Measured at an unlisted temperature: a = 6.471 Å, b = 8.253 Å and c = 8.526 Å (Wyckoff, Crystal Structures, volume 1, 1963; COD 9008881). The relaxed volume is 0.3% smaller. In the measured cell, the relaxed fractional coordinates put every atom within 0.05 Å of its measured place."], "notes_on_the_results": {"notes": ["Relaxed CdSb: space group Pbca, 16 atoms in the primitive cell, 28.37 Å³ per atom, 6.85 g/cm³", "Neighbours: Cd has 4 Sb at 2.80 to 3.08 Å and 1 Cd at 3.07 Å. Sb has 4 Cd at 2.80 to 3.08 Å and 1 Sb at 2.82 Å.", "Formation energy: −0.013 eV per atom, from hcp Cd (space group P6_3/mmc) and rhombohedral Sb (space group R-3m).", "Magnetism: no moments survive from a start with parallel spins.", "Band gap (PBEsol): none, or under 0.05 eV, as the valence and conduction bands touch or nearly do. They are at most 0.01 eV apart, and the search goes no further. The density of states at the Fermi level, averaged over about 0.1 eV, is under 0.02 per eV per atom."]}, "run_times": {"this_calculation": ["VASP, PBEsol single point, 3 runs (16 atoms): from 77 s (3×3×3 k-mesh, spin-polarised, light settings) to 3.0 min (64 k-points) on 32 vCPUs, summing to 6.3 min.", "The learned potential PET-OMat, finite-difference Hessian to precondition DFT's relaxation, 2 runs (16 atoms): 10 to 15 s each on 4 vCPUs (AMD EPYC).", "VASP, PBEsol relaxation, 2 runs (16 atoms, 3 steps): 2.0 min (24 k-points) and 3.0 min (54 k-points) on 32 vCPUs (Intel Xeon).", "VASP, PBEsol single point with band energies (16 atoms, 54 k-points, bands at 322 k-points): 19 min on 32 vCPUs (Intel Xeon).", "Together these used 16 vCPU-hours."]}}